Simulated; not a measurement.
{"formula": "PuB6", "space_group": "Pm-3m", "property": "phonon-limited electrical resistivity", "method": {"name": "An attempt at harmonic phonons and their coupling to each spin's electrons by linear response in PBEsol, without spin–orbit coupling, and then at the Boltzmann equation with the spins held as they came out, whose result our own script scales to the converged plasma energies", "program": "dft", "known_error": "It leaves out magnons and disorder of the spins, and in our tests it gave 0.24 to 0.79 times the measured resistivities of seven magnets that are ordered at 300 K, and Fe's current a polarisation of 21%, against 77% measured in a film (arXiv:2412.20531), but no crystal in those tests has f electrons among its bands. Those runs had passed the checks that this one failed."}, "notes": ["Magnons and disorder of the spins are left out. They add to the resistivity and mix the two spins' currents, the more so the nearer the ordering temperature is, which isn't calculated here. PBEsol treats the f electrons of Pu as ordinary band electrons, which is wrong where they are nearly localised. Spin–orbit coupling, which mixes the spins, is left out too, and may matter with Pu.", "These numbers are for spins that are held in order, which can itself make directions differ. If the real crystal orders only below 300 K, or not at all, then at 300 K its current isn't polarised, and any disordered moments may scatter more than the phonons do.", "It's in PBEsol since we don't run r²SCAN's linear response on magnets.", "The remaining notes are on the crystal's structure and ground state.", "A partly filled 5f shell has several states in r²SCAN, and a calculation can end in one that is up to 0.1 eV per atom above the lowest, with another gap and another ranking of the magnetic orders. In our tests, r²SCAN's volumes for metals with moments on plutonium ran from 6% too small to 10% too large.", "The ground state's moments on plutonium are the spins alone, without the orbital moments that spin–orbit coupling brings. The real moments on plutonium, and their order, may be quite different, and in many such metals they vanish.", "DFT can miss strong correlation in the 5f bands of plutonium, so the real states at the Fermi level may be quite different.", "r²SCAN can give a metal moments that are too large, or that the real one lacks, and can choose the wrong order."], "caution": "Some of these results are doubtful; see the notes after them.", "values": {"resistivity_300K_microohm_cm": null}, "structure": {"cell": {"a": 4.113}, "sites": [["Pu", "1a", 0, 0, 0], ["B", "6f", 0.1993, 0.5, 0.5]], "relaxed_in": "r²SCAN", "starting_structure": "a measured one from the Crystallography Open Database"}, "ground_state": {"method": "r²SCAN", "program": "dft", "energy_above_hull_meV_per_atom": 0, "magnetic_order": "antiferromagnetic"}, "notes_on_the_results": {"notes": ["No value is given. It is a semimetal or a poor metal, with a plasma energy of 1.17 eV and 0.63 states per eV per atom in PBEsol for both spins together, whose few or slow carriers depend too much on the functional and the mesh.", "Its Fermi surface has features that are too fine for the mesh. The run's numbers follow all the same. They may be far off.", "The DFT code relaxed the crystal again in PBEsol, starting from the ground state's magnetic order, where its volume is 2.7% smaller. The moments within its atoms' spheres are 3% below the ground state's. Linear response gave its harmonic phonons and their coupling to each spin's electrons, on a mesh that stands for a supercell 12 Å wide.", "With the spins held as they came out, the Boltzmann equation gives a perfect crystal 24.8 μΩ cm from phonons at 300 K, as the inverse of its mean conductivity. It is 17.6 in the plane of a and b, and 129 along c. The mean free path, weighted by the current, is 15.2 nm.", "Carriers, in PBEsol: those of each spin have a plasma energy of 0.83 eV and 0.31 states per eV per atom, with λ = 0.030 and λ_tr = 0.038. λ_tr counts each collision by how much it turns the current.", "The two spins conduct alike along every direction, so the current isn't polarised.", "By Drude's formula, the resistivity is scaled from the plasma energies on the Fermi surface's mesh to the converged ones. On half as many points along each axis of that mesh, it differs by up to 82%. For any spin that carries much of the current, the full mesh's density of states is within 3% of the converged one. The phonons' own mesh wasn't refined. At q = (0, 0, 0.25), q = (0.5, 0, 0.25) and q = (0.5, 0.5, 0.25) in the reciprocal axes of the cell that is given, where a distortion would double the magnetic cell, the phonons are merely interpolated, so an instability there could be missed.", "The remaining notes are on the crystal's structure and ground state.", "Spin–orbit coupling takes the ground state's density of states at the Fermi level from 0.36 to 0.21 per eV per atom."]}, "run_times": {"this_property": ["PBEsol single point, 2 runs (14 atoms, spin-polarised): 5 s (64 k-points) and 21 s (648 k-points) on 4 vCPUs (Intel Xeon).", "PBEsol relaxation (14 atoms, 294 k-points, spin-polarised, 5 steps): 6 s on 16 vCPUs (AMD EPYC).", "PBEsol DFPT electron–phonon coupling with its ground state and Boltzmann resistivity (14 atoms, 216 k-points, 8-point q-mesh, 4,096-point fine k- and q-mesh, spin-polarised): 12 min on 60 vCPUs (Intel Xeon).", "Together these used 12 vCPU-hours."]}}